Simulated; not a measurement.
{"formula": "Au3Zn4", "space_group": "Immm", "property": "Mössbauer parameters", "of": {"nucleus": "197Au"}, "method": {"name": "r²SCAN", "program": "dft", "known_error": "Those of linear gold(I) were 11 to 38% too small, and those of square-planar gold(III) up to 1.9 mm/s off, most of all where the measured one is near zero."}, "notes": ["Spin–orbit coupling is left out, which can move the gradients at and beside Au. In our tests it moved some heavy elements' by next to nothing, and Bi's in Bi₂Se₃ by over half.", "The line was fitted to shifts from −1.47 to +2.45 mm/s, so one outside that range may be further off."], "values": {"sites": {"Au1": {"isomer_shift_mm_per_s": null, "quadrupole_splitting_mm_per_s": -1.5, "Vzz_1e21_V_per_m2": -14.1, "asymmetry": 0.15, "Vzz_axis": "along c (towards a neighbouring Au)"}, "Au2": {"isomer_shift_mm_per_s": null, "quadrupole_splitting_mm_per_s": -1.54, "Vzz_1e21_V_per_m2": -14.5, "asymmetry": 0.11, "Vzz_axis": "along c (along its bonds to Au and Zn)"}}}, "structure": {"cell": {"a": 3.21, "b": 3.439, "c": 19.661}, "sites": [["Au", "2a", 0, 0, 0], ["Au", "4i", 0, 0, 0.1477], ["Zn", "4i", 0, 0, 0.2852], ["Zn", "4i", 0, 0, 0.4279]], "relaxed_in": "r²SCAN", "starting_structure": "a calculated one from the Alexandria database"}, "ground_state": {"method": "r²SCAN", "program": "dft", "energy_above_hull_meV_per_atom": 17, "magnetic_order": "none"}, "notes_on_the_results": {"notes": ["The parameters are for atoms at rest. Velocities are for the γ ray of 77.3 keV. The splitting has the sign of eQVzz, for the ground level's tabulated quadrupole moment Q of +547 mb (Stone, IAEA, INDC(NDS)-0833, 2021). A site's number counts its element's sites in the structure's order.", "At Au1 the isomer shift comes out as +2.09 mm/s.", "At Au2 the isomer shift comes out as +2.50 mm/s.", "By Löwdin's projections in the DFT code, Au1's d orbitals hold 9.78 electrons, and dxy + dx²−y² − (dxz + dyz)/2 − dz² is +0.01, with z along the axis of Vzz; Au2's d orbitals hold 9.77 electrons, and dxy + dx²−y² − (dxz + dyz)/2 − dz² is +0.02, with z along the axis of Vzz. These counts move charge from anions to cations, so they compare only between sites with like neighbours, and to about 0.03 electron. A positive imbalance makes Vzz more positive, but uneven p orbitals, which aren't counted, often outweigh it.", "The isomer shift is against a source in Pt, from the density at the nucleus by a straight line that is fitted to the measured shifts of 12 sites. It misses those by nearly a fifth of their range, so the shift isn't given as a value."]}, "run_times": {"this_property": ["r²SCAN single point with electric field gradients (7 atoms, 3,888 k-points): 1.8 min on 4 vCPUs (Intel Xeon).", "r²SCAN single point with electric field gradients on a coarser k-mesh as a check (7 atoms, 1,920 k-points): 56 s on 4 vCPUs (Intel Xeon).", "r²SCAN single point (7 atoms, 880 k-points): 47 s on 16 vCPUs (AMD EPYC).", "Together these used 23 vCPU-minutes."]}}